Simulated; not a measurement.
{"formula": "Ti3Fe2Rh", "space_group": "P4/mmm", "property": "electric field gradients and quadrupole couplings", "method": {"name": "r²SCAN", "program": "dft", "known_error": "In our tests on 74 crystals, none a known magnet or with a U, 83 quadrupole couplings lay typically 10% from the measured ones, but small ones can be far off, and in four salts with nearly degenerate d orbitals Fe's Mössbauer splittings were mostly 1.6 to 3 times too large."}, "notes": ["The gradients are for atoms at rest. Vzz is the tensor's principal value of largest size. A coupling is the size of eQVzz/h, for the isotope's tabulated quadrupole moment Q (Stone, IAEA, INDC(NDS)-0833, 2021). A site's number counts its element's sites in the structure's order.", "The gradients are those of the magnetic state, whose order, uneven filling of the orbitals or slight distortion can give a site a gradient or an asymmetry that the structure's symmetry forbids. Where it makes a site's atoms differ, the largest is given. An NQR line leaves out the hyperfine field of that order, which would split it.", "The remaining notes are on the crystal's structure and ground state.", "r²SCAN can give a metal moments that are too large, or that the real one lacks, and can choose the wrong order."], "caution": "Some of these results are doubtful; see the notes after them.", "values": {"sites": {"Ti1": {"Vzz_1e21_V_per_m2": -0.5, "asymmetry": 0.0, "Vzz_axis": "along c", "isotope": "49Ti", "quadrupole_coupling_size_MHz": 2.96, "highest_NQR_line_MHz": 0.635}, "Ti2": {"Vzz_1e21_V_per_m2": 0.07, "asymmetry": 0.0, "Vzz_axis": "along c", "isotope": "49Ti", "quadrupole_coupling_size_MHz": 0.389, "highest_NQR_line_MHz": 0.083}, "Fe": {"Vzz_1e21_V_per_m2": 0.88, "asymmetry": 0.0}, "Rh": {"Vzz_1e21_V_per_m2": -0.21, "asymmetry": 0.0}}}, "structure": {"cell": {"a": 3.006, "c": 9.128}, "sites": [["Ti", "1a", 0, 0, 0], ["Ti", "2g", 0, 0, 0.321], ["Fe", "2h", 0.5, 0.5, 0.1665], ["Rh", "1d", 0.5, 0.5, 0.5]], "relaxed_in": "r²SCAN", "starting_structure": "a calculated one from the Alexandria database"}, "ground_state": {"method": "r²SCAN", "program": "dft", "energy_above_hull_meV_per_atom": 0, "magnetic_order": "ferrimagnetic"}, "notes_on_the_results": {"notes": ["At Ti2, a coarser mesh of k-points changes the gradient by 18%.", "At Fe and Rh, a coarser mesh of k-points may change the gradient by up to a quarter, or by 0.04 × 10²¹ V/m² where it is small."]}, "run_times": {"this_property": ["r²SCAN single point with electric field gradients, 2 runs (6 atoms, spin-polarised): 34 s (2,250 k-points) and 48 s (4,704 k-points) on 16 vCPUs (AMD EPYC)."]}}